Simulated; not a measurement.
{"formula": "MgTi2O5", "space_group": "Cmcm", "property": "core-level shift in X-ray photoemission", "of": {"line": "Mg 2p", "reference": "magnesium, in space group 194"}, "method": {"name": "r²SCAN without spin–orbit coupling, with a core electron taken out of one atom in a supercell of 80 atoms, and the valence electrons relaxed (ΔSCF). Our own script subtracts the reference crystal's result", "program": "VASP 6.6.1, with our DFT code and pydefect 0.10.1 for a charged supercell's images", "known_error": "In our tests on 16 lines of oxides with a gap, 11 shifts were 0.4 to 1.5 eV above the measured ones, by 1.1 on average, and the others, which were Ti's and those of the narrow-gap Bi₂O₂Se, were up to 0.8 below them."}, "notes": ["The hole leaves the supercell charged. The screening part includes a correction of +0.45 eV for its periodic images, with the electrons' permittivity of 4.4 to 5.0 that our DFT code gives in r²SCAN.", "Where Mg is bonded to oxygen or fluorine, as here, its line is less sure than usual. In our tests on oxides, a second code's shifts differed from VASP's by 0.3 to 0.5 eV.", "Counted from the valence band's top, as the known error's measurements of such crystals are too, a shift tells as much of that top as of the atom's charge. Counted from the Fermi level, as most spectra are, the line would lie higher by up to that top's real distance from the conduction band. The top is r²SCAN's, whose error differs between kinds of state, so a small shift between two crystals with unlike tops may be the functional's.", "A positive shift is a higher binding energy than the reference's. The initial-state part is from the level's depth in the ground state, and the screening part is positive where the hole is screened less well than in the reference. Satellites, vibrations and surfaces are left out.", "The level's depth is from the crystal's own cell, and the screening part from two runs of the supercell with the same settings, with the hole and without. There the hole's atom is a species of its own, and the others may have softer PAW files.", "The reference was calculated at its measured structure.", "The remaining notes are on the crystal's structure and ground state.", "In a wide-gap oxide of Ti, V, Nb, Ta, Mo or W, the gap in r²SCAN is typically 0 to 15% below the measured edge of absorption, by our tests."], "structure": {"cell": {"a": 3.728, "b": 9.724, "c": 10.015}, "sites": [["Mg", "4c", 0, 0.196, 0.25], ["Ti", "8f", 0, 0.1328, 0.5672], ["O", "4c", 0, 0.7833, 0.25], ["O", "8f", 0, 0.0465, 0.113], ["O", "8f", 0, 0.3137, 0.0623]], "relaxed_in": "r²SCAN", "starting_structure": "a calculated one from the Materials Project"}, "values": {"binding_energy_from_the_valence_band_top_eV": 47.31, "binding_energy_shift_eV": -2.19, "initial_state_part_eV": -4.2, "screening_part_eV": 2.02, "counted_from": "the valence band's top", "reference_counted_from": "the Fermi level"}, "ground_state": {"method": "r²SCAN", "program": "our DFT code", "energy_above_hull_meV_per_atom": 0, "magnetic_order": "none"}, "run_times": {"this_property": ["Our DFT code, r²SCAN DFPT permittivity and Born charges with their ground state (16 atoms, 48 k-points, 256-point k-mesh for the field's response in a reduced basis): 2.3 min on 16 vCPUs (AMD EPYC).", "pydefect, image-charge correction: 2 s on 4 vCPUs (AMD EPYC).", "Its runs, timed or not, include those on its reference."]}}